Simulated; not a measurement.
{"formula": "BaSrAl4O8", "space_group": "Imm2", "property": "lattice thermal conductivity", "of": {"temperature_K": 300}, "method": {"name": "the phonons' Boltzmann equation with three-phonon, four-phonon and isotope scattering, and wave-like tunnelling between branches, on forces from r²SCAN", "program": "The DFT code, phono3py 4.13 and FourPhonon 1.3, with our own scripts for the force constants", "known_error": "In our test of r²SCAN near 300 K on 44 crystals that are bonded in three dimensions, it lay typically 13% above single crystals' measured values and 50% above polycrystals', and one in ten was off by a factor of 2."}, "notes": ["Ba and Sr are ordered here on sites with like surroundings, over which a real sample may mix them at random. The conductivity is the ordered model's. Scattering by disorder is left out, so the disordered alloy's may be several times lower, above all where it mixes unlike masses.", "The conductivity is a mean over directions, for the perfect lattice as it is at 0 K, whether or not that survives to this temperature.", "The force constants were fitted to the forces in 100 randomly displaced supercells, with Born charges found by perturbation theory with r²SCAN.", "The strongest bonds set the cubic forces' share, which says little of a loosely held atom.", "The carriers' medians are weighted by the heat that each mode carries, and that of the free path needn't be the product of the other two. These medians follow whichever modes still carry the heat, so more scattering can raise them.", "Branches are counted from the lowest at each wavevector.", "The phonons' mesh has 450 wavevectors, and a listed mode's share of the heat is that of all its equivalent wavevectors together. The modes nearest Γ also stand for the longer waves that the mesh misses, so their shares, and those of the lowest frequencies, depend on the mesh.", "Tunnelling between branches is in the conductivity, and is left out of the shares of the heat and of the medians.", "Wavevectors q are in the reciprocal axes of the conventional cell.", "The remaining notes are on the crystal's structure and ground state.", "The gap in r²SCAN is typically 20 to 30% too narrow, by our tests."], "structure": {"cell": {"a": 8.35, "b": 9.113, "c": 5.086}, "sites": [["Ba", "2a", 0, 0, 0], ["Sr", "2b", 0, 0.5, 0.45], ["Al", "8e", 0.203, 0.3329, 0.9679], ["O", "4c", 0.2134, 0, 0.5761], ["O", "4d", 0, 0.3289, 0.052], ["O", "8e", 0.217, 0.3227, 0.623]], "relaxed_in": "r²SCAN", "starting_structure": "a calculated one, made by putting other elements into a structure from the Materials Project or the Crystallography Open Database and relaxing it with the learned potential PET-OMat"}, "values": {"conductivity_W_per_m_K": 3.7, "conductivity_by_axis_W_per_m_K": {"a": 3.7, "b": 3.8, "c": 3.7}, "isotopically_pure_conductivity_W_per_m_K": 3.7, "conductivity_in_100_nm_grains_W_per_m_K": 2.9, "conductivity_by_axis_within_one_100_nm_grain_W_per_m_K": {"a": 3.0, "b": 3.0, "c": 2.6}, "frequency_below_which_heat_is_carried_in_100_nm_grains_cm-1": {"50%": 112, "90%": 426}, "percent_of_heat_by_the_lowest_three_branches_in_100_nm_grains": 45, "lattice_thermal_diffusivity_mm2_per_s": 1.8, "isochoric_heat_capacity_MJ_per_m3_K": 2.1, "heat_carriers": {"median_free_path_nm": 17, "median_speed_km_per_s": 2.7, "median_lifetime_ps": 7.2, "percent_of_heat_capacity_that_carries_half_the_heat": 1.1}, "frequency_below_which_heat_is_carried_cm-1": {"50%": 65, "90%": 392}, "percent_of_heat_by_frequency_cm-1": {"0 to 100": 60, "100 to 200": 13, "200 to 300": 9, "300 to 400": 8, "400 to 500": 3, "500 to 600": 2, "over 600": 4}, "percent_of_heat_by_branch": {"1": 15, "2": 24, "3": 18, "4": 3, "5": 1, "6": 2, "7 to 42": 36}, "modes_that_carry_the_most_heat": [{"branch": 3, "at": "q = (0, 0, 1/9)", "equivalent_wavevectors": 2, "frequency_cm-1": 46, "speed_km_per_s": 5.5, "lifetime_ps": 25, "percent_of_heat": 3.8}, {"branch": 3, "at": "q = (0, 1/5, 0)", "equivalent_wavevectors": 2, "frequency_cm-1": 50, "speed_km_per_s": 6.3, "lifetime_ps": 18, "percent_of_heat": 3.7}, {"branch": 2, "at": "q = (0, 0, 1/9)", "equivalent_wavevectors": 2, "frequency_cm-1": 26, "speed_km_per_s": 3.5, "lifetime_ps": 57, "percent_of_heat": 3.5}, {"branch": 2, "at": "q = (1/5, 0, 1/9)", "equivalent_wavevectors": 4, "frequency_cm-1": 38, "speed_km_per_s": 3.1, "lifetime_ps": 33, "percent_of_heat": 2.9}, {"branch": 3, "at": "q = (1/5, 0, 0)", "equivalent_wavevectors": 2, "frequency_cm-1": 49, "speed_km_per_s": 5.7, "lifetime_ps": 14, "percent_of_heat": 2.7}, {"branch": 2, "at": "q = (0, 1/5, 0)", "equivalent_wavevectors": 2, "frequency_cm-1": 26, "speed_km_per_s": 3.3, "lifetime_ps": 39, "percent_of_heat": 2.2}, {"branch": 1, "at": "q = (1/5, 0, 0)", "equivalent_wavevectors": 2, "frequency_cm-1": 28, "speed_km_per_s": 3.2, "lifetime_ps": 36, "percent_of_heat": 2.2}, {"branch": 2, "at": "q = (1/5, 1/5, 0)", "equivalent_wavevectors": 4, "frequency_cm-1": 41, "speed_km_per_s": 3.5, "lifetime_ps": 18, "percent_of_heat": 2.1}], "heat_capacity_weighted_anharmonic_linewidth_percent_of_frequency": 1.7, "cubic_forces_at_classical_thermal_displacements_percent_of_harmonic": 15, "four_phonon_percent_of_heat_carrying_phonons_scattering": 10, "tunnelling_percent_of_conductivity": 11}, "ground_state": {"method": "r²SCAN", "program": "dft", "energy_above_hull_meV_per_atom": 0, "magnetic_order": "none"}, "notes_on_the_results": {"notes": ["The conductivity would be 10% higher without four-phonon scattering, and unchanged in the relaxation-time approximation.", "Our own correction for the longest sound waves, which phono3py's mesh samples poorly, gives 14% of the conductivity.", "The grains' walls are taken to scatter every phonon. The conductivity in grains includes 0.40 W/(m K) of tunnelling, which was calculated again with the walls' scattering added to the modes' widths. The values by axis within one grain include tunnelling.", "Tunnelling isn't calculated again for the mean values without four-phonon scattering and with one isotope of each element, but is held at 0.39 W/(m K).", "By the fitted force constants, the lowest optical mode at Γ is 74 cm⁻¹, moving the atoms mostly along c, with 70% of its kinetic energy on Ba, 11% on Sr and 11% on O; and the lowest mode of the waves that double the cell, at q = (0, 1/2, 1/2), is 58 cm⁻¹, moving the atoms mostly along c, with 78% of its kinetic energy on Ba and 12% on O. A mode can be low because its atoms are heavy, so these shares needn't show which atom is held most loosely.", "A separate calculation of its harmonic spectrum, by frozen waves, found no imaginary mode at its own wavevectors."]}, "run_times": {"this_property": ["Drawing of randomly displaced supercells: 2 s on 4 vCPUs (AMD EPYC).", "r²SCAN single point, 48 runs: from 11 s (42 atoms, 4 k-points) to 18 s (42 atoms, 2×2×2 k-mesh) on 4 vCPUs (AMD EPYC), summing to 12 min.", "r²SCAN single point, 56 runs: from 5 s (70 atoms, 4 k-points) to 12 s (70 atoms, 2×2×2 k-mesh) on 16 vCPUs, summing to 8.1 min.", "r²SCAN DFPT permittivity and Born charges with their ground state (14 atoms, 45 k-points, further k-points of its own for the field's response): 11 s on 16 vCPUs (AMD EPYC).", "phono3py and FourPhonon, phonon Boltzmann transport with three-phonon scattering and randomly sampled four-phonon processes, after a fit of force constants to given forces (14 atoms, 450 three-phonon q-points): 3.4 min on 16 vCPUs (AMD EPYC).", "Together these used 3.9 vCPU-hours."]}}